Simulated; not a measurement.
{"formula": "LuYO3", "space_group": "P6_3/mmc", "property": "large polarons", "method": {"name": "r²SCAN, by Fröhlich's model and Feynman's solution of it, from the band masses, the Born charges and the vibrations at Γ", "program": "dft", "known_error": "In our tests on six simple semiconductors and halides, the electrons' coupling lay within 20% of the value that follows from measurements in five (listed by Devreese, arXiv:cond-mat/0004497) and was half of it in CuCl (whose measured phonon we took from memory), and holes, edges of d or f bands and compounds of Pb, Bi or Po weren't tested."}, "notes": ["r²SCAN puts lutetium's filled 4f level too high, which may make the holes too heavy. In our tests on 66 wide-gap oxides of Lu, their conductivity mass in r²SCAN was typically 1.5 times that on HSE06's bands, and in 20 it was over twice that.", "Masses are in electron masses, at the polar phonons' energy from each band edge, and α is the Fröhlich coupling. The model leaves out short-range forces, which can trap a carrier whatever its α.", "The remaining notes are on the crystal's structure and ground state.", "The gap in r²SCAN is typically 20 to 30% too narrow, by our tests."], "caution": "The crystal's structure or ground state is in some doubt; see the notes after the results.", "structure": {"cell": {"a": 3.648, "c": 12.694}, "sites": [["Lu", "2c", "1/3", "2/3", 0.25], ["Y", "2a", 0, 0, 0], ["O", "2b", 0, 0, 0.25], ["O", "4f", "1/3", "2/3", 0.0782]], "relaxed_in": "r²SCAN", "starting_structure": "a calculated one from the Materials Project"}, "values": {"electron_frohlich_coupling": 2.41, "electron_polaron_binding_meV": 138, "electron_polaron_mass_m_e": 0.72, "hole_frohlich_coupling": 4.14, "hole_polaron_binding_meV": 248, "hole_polaron_mass_m_e": null, "mean_longitudinal_polar_phonon_meV": 55}, "ground_state": {"method": "r²SCAN", "program": "dft", "energy_above_hull_meV_per_atom": 75, "magnetic_order": "none"}, "notes_on_the_results": {"notes": ["ε∞ is 3.81 and ε₀ is 29.3, and 1/ε∞ − 1/ε₀, as a mean over directions, is 0.220. The longitudinal polar modes that screen most lie between 19 and 81 meV. One mean stands for them only roughly.", "Electrons, at Γ: the conductivity mass is 0.45, and α uses ⟨√m⟩² = 0.45. Summed over the polar modes, α is 2.41, and with a mean phonon of 55 meV the length √(ħ/2mω) is 12.4 Å. The polaron is bound by 138 meV, and its mass is 0.72.", "Holes, at Γ: the conductivity mass is 1.4, and α uses ⟨√m⟩² = 1.4. Summed over the polar modes, α is 4.14, and with a mean phonon of 56 meV the length √(ħ/2mω) is 6.9 Å. The polaron is bound by 248 meV, and its mass is 4.9. With the band's anisotropy, the coupling adds to the polaron's mass, to first order, as α = 5.30 would in a round band. By direction and band, the masses run from about 0.56 to 2.4 or more, so one mass stands for them only roughly. The band is no ellipsoid, and by a rough estimate its warping could change the polaron's mass by over a fifth. So the polaron's mass counts as no value.", "Each band within 0.12 eV of an edge is calculated out to 0.4 Å⁻¹ from it, and interpolated smoothly between the calculated directions. The conductivity mass is from the carriers' mean squared speed in those bands, by Boltzmann's weights. Their kT is set to two fifths of the phonons' energy, so that a parabolic band's current would be carried at that energy.", "For the coupling and the range of masses, a band is taken as a parabola in each direction, which understates α and the polaron's mass where it flattens further out. Where it doesn't reach the phonons' energy, the parabola is fitted where it comes nearest to that, and is rough. In the coupling, a split-off band counts by its Boltzmann factor at 300 K, or is left out if it's over 0.04 eV away and flat in some direction. A polaron's mass is the conductivity mass times the factor that Feynman's whole solution gives for the ellipsoid that best fits its band.", "The remaining notes are on the crystal's structure and ground state.", "Another structure of this formula, one built by analogy with a form of TmYO₃, in space group C2, lies 73 meV per atom below the crystal."]}, "run_times": {"this_property": ["r²SCAN DFPT Γ-point phonons, permittivity and Born charges with their ground state (10 atoms, 98 k-points, further k-points of its own for the field's response): 37 s on 4 vCPUs (AMD EPYC).", "r²SCAN single point with band energies (10 atoms, 98 k-points, bands at 42 k-points): 28 s on 4 vCPUs (Intel Xeon).", "Together these used 4.3 vCPU-minutes."]}}